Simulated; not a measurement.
{"formula": "CsRbSiTe3", "space_group": "C2/m", "property": "spin–orbit splittings at the band edges", "method": {"name": "r²SCAN with spin–orbit coupling", "program": "dft", "known_error": "In our tests on 11 semiconductors with no atom heavier than tellurium, r²SCAN's split-off energies were typically 5% under the measured ones (in Carrier and Wei, arXiv:cond-mat/0403409), while its gaps are usually too narrow, and its spin splittings have had only one test against measurement (Sakano et al., arXiv:1205.3005)."}, "notes": ["The bands, and so the gap, were made self-consistent with spin–orbit coupling, with no atom moved.", "The crystal has an inversion, which with time reversal keeps every level twofold, so no band's spins are split.", "Coordinates of k are in the reciprocal axes of the conventional cell.", "The remaining notes are on the crystal's structure and ground state.", "Without spin–orbit coupling, a narrow gap in r²SCAN+rVV10 of a compound of Sb, Te, Hg or Tl can be too wide as well as too narrow."], "structure": {"cell": {"a": 14.75, "b": 7.671, "c": 10.776, "beta": 124.48}, "sites": [["Cs", "4i", 0.2, 0, 0.8264], ["Rb", "4i", 0.4115, 0, 0.6329], ["Si", "4i", 0.1196, 0, 0.187], ["Te", "4g", 0, 0.2462, 0], ["Te", "4i", 0.1112, 0, 0.4082], ["Te", "4i", 0.305, 0, 0.2392]], "relaxed_in": "r²SCAN+rVV10", "starting_structure": "a calculated one from the Open Quantum Materials Database"}, "values": {"r²SCAN_gap_without_the_coupling_eV": 1.21, "r²SCAN_gap_with_the_coupling_eV": 1.2, "valence_top_at": "near k = (0.25, 0, −0.12)", "conduction_bottom_at": "zone-boundary point k = (1, 0, −0.5)", "valence_spin_splitting_meV": 0, "valence_spin_splitting_coefficient_α_eV_Å": 0, "conduction_spin_splitting_meV": 0, "conduction_spin_splitting_coefficient_α_eV_Å": 0}, "ground_state": {"method": "r²SCAN+rVV10", "program": "dft", "energy_above_hull_meV_per_atom": 6, "magnetic_order": "none"}, "notes_on_the_results": {"notes": ["Without the coupling, neither edge is a threefold level that lies clear of the other bands, so no split-off energy is given."]}, "run_times": {"this_property": ["r²SCAN single point (12 atoms, 24 k-points): 20 s on 4 vCPUs (Intel Xeon).", "r²SCAN single point (12 atoms, 96 k-points): 14 s on 16 vCPUs (Intel Xeon).", "r²SCAN single point with band energies (12 atoms, 24 k-points, bands at 60 k-points): 15 s on 16 vCPUs (Intel Xeon).", "r²SCAN single point with band energies (12 atoms, 24 k-points, bands at 24 k-points): 46 s on 4 vCPUs (Intel Xeon).", "r²SCAN+SOC single point with band energies (12 atoms, 24 k-points, with a search for the band edges over many further k-points): 33 s on 16 vCPUs (Intel Xeon).", "Together these used 21 vCPU-minutes."]}}